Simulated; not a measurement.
{"formula": "Ba2LaSbO6", "space_group": "C2/m", "property": "large polarons", "method": {"name": "r²SCAN, by Fröhlich's model and Feynman's solution of it, from the band masses, the Born charges and the vibrations at Γ", "program": "dft", "known_error": "In our tests on six simple semiconductors and halides, the electrons' coupling lay within 20% of the value that follows from measurements in five (listed by Devreese, arXiv:cond-mat/0004497) and was half of it in CuCl (whose measured phonon we took from memory), and holes, edges of d or f bands and compounds of Pb, Bi or Po weren't tested."}, "notes": ["Spin–orbit coupling is left out. Where an edge is made of the levels of Sb, other than s levels, it can change that carrier's mass severalfold, and the other values change with the mass.", "Masses are in electron masses, at the polar phonons' energy from each band edge, and α is the Fröhlich coupling. The model leaves out short-range forces, which can trap a carrier whatever its α.", "Here k is in the reciprocal vectors of the cell that is given.", "The remaining notes are on the crystal's structure and ground state.", "The gap in r²SCAN is typically 20 to 30% too narrow, by our tests."], "structure": {"cell": {"a": 10.554, "b": 6.095, "c": 6.152, "beta": 125.24}, "sites": [["Ba", "4i", 0.2481, 0, 0.7441], ["La", "2a", 0, 0, 0], ["Sb", "2d", 0, 0.5, 0.5], ["O", "4i", 0.2721, 0, 0.2139], ["O", "8j", 0.0312, 0.2689, 0.3045]], "relaxed_in": "r²SCAN", "starting_structure": "a calculated one from the Materials Project"}, "values": {"electron_frohlich_coupling": 2.68, "electron_polaron_binding_meV": 149, "electron_polaron_mass_m_e": 1.1, "hole_frohlich_coupling": null, "hole_polaron_binding_meV": null, "hole_polaron_mass_m_e": null, "mean_longitudinal_polar_phonon_meV": 54}, "ground_state": {"method": "r²SCAN", "program": "dft", "energy_above_hull_meV_per_atom": 0, "magnetic_order": "none"}, "notes_on_the_results": {"notes": ["ε∞ is 4.01 and ε₀ is 21.9, and 1/ε∞ − 1/ε₀, as a mean over directions, is 0.203. The longitudinal polar modes that screen most lie between 28 and 84 meV. One mean stands for them only roughly.", "Electrons, at the zone-boundary point k = (1, 0, 0): the conductivity mass is 0.64, and α uses ⟨√m⟩² = 0.64. Summed over the polar modes, α is 2.68, and with a mean phonon of 54 meV the length √(ħ/2mω) is 10.6 Å. The polaron is bound by 149 meV, and its mass is 1.1. Another valley at Γ, 0.15 eV further from the gap, is left out.", "Holes, at the zone-boundary point k = (0.5, 0.5, −0.5): the conductivity mass is 5.8, and α uses ⟨√m⟩² = 6.2. Summed over the polar modes, α is 8.34, and with a mean phonon of 54 meV the length √(ħ/2mω) is 3.4 Å. The polaron is bound by 550 meV, and its mass is 320. The polaron's binding and mass are unsure, since so strongly coupled a carrier may well trap itself and hop, which a large polaron's model doesn't describe. None of these numbers for the holes counts as a value, since in r²SCAN another valley at the zone-boundary point k = (1, 0, 0), or a flat stretch of the band, lies within 0.05 eV of their edge, and the model leaves that out.", "The remaining notes are on the crystal's structure and ground state.", "The crystal's relaxation began in space group P2_1/c with 20 atoms in the primitive cell, and ended within 0.03 Å of the higher symmetry of space group C2/m."]}, "run_times": {"this_property": ["r²SCAN DFPT Γ-point phonons, permittivity and Born charges with their ground state (10 atoms, 60 k-points, further k-points of its own for the field's response): 18 s on 16 vCPUs (AMD EPYC).", "r²SCAN single point with band energies, 6 runs (10 atoms, 60 k-points): from 6 s (bands at 5 k-points) to 16 s (bands at 105 k-points) on 4 vCPUs (Intel Xeon), summing to 55 s.", "r²SCAN single point with band energies (10 atoms, 60 k-points, bands at 189 k-points): 9 s on 16 vCPUs (Intel Xeon).", "Together these used 11 vCPU-minutes."]}}